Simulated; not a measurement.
{"material": "amorphous Zn₁₈Ge₅Te₇₇ oxide", "nominal_atomic_percent": {"Ge": 1.77, "O": 64.54, "Te": 27.3, "Zn": 6.38}, "how_its_cells_were_made": "The learned potential PET-MAD-S 1.6 cooled 6 melts of about 100 atoms (starting temperature 2900 to 3000 K) at 63 to 67 K/ps, with its pressure corrected to DFT's, to 45% of their starting temperature, and then to 300 K in a few ps. VASP, in r²SCAN+rVV10 without spin, then relaxed each glass's atoms and volume at 0 K. Springs kept the hot anions from pairing. So fast a quench leaves more disorder than a real glass has, and the composition may really crystallise or unmix.", "cell": "Number 4 of 6. One cell's values scatter about the glass's.", "atoms_in_the_cell": {"Ge": 2, "O": 64, "Te": 27, "Zn": 6}, "structure": {"method": "A learned potential's quench, last relaxed in r²SCAN+rVV10 by our DFT code.", "cubic_cell_side_angstrom": 11.491, "positions_angstrom": {"Ge": [[2.31, 4.3, 4.85], [7.64, 0.67, 1.68]], "O": [[6.95, 10.55, 1.16], [9.4, 0.88, 2.0], [5.22, 7.03, 2.49], [0.72, 6.29, 8.75], [10.88, 7.32, 6.44], [10.09, 3.14, 5.96], [2.78, 8.4, 9.53], [4.24, 10.08, 5.94], [1.03, 7.86, 2.28], [7.17, 3.8, 9.22], [0.51, 1.79, 2.01], [11.13, 9.28, 4.1], [10.64, 6.39, 3.98], [11.15, 11.12, 8.92], [8.8, 8.19, 7.49], [3.16, 7.97, 3.92], [4.45, 6.52, 6.33], [2.5, 3.11, 0.06], [1.55, 10.26, 5.5], [10.16, 3.0, 10.93], [7.18, 5.81, 7.43], [0.78, 1.66, 10.23], [4.55, 1.93, 8.19], [5.89, 4.05, 5.72], [2.15, 7.85, 7.04], [10.09, 1.98, 8.45], [7.64, 3.82, 0.34], [2.63, 0.61, 0.99], [8.4, 5.33, 5.15], [6.37, 7.95, 8.81], [3.09, 3.23, 6.16], [3.32, 8.87, 1.38], [7.75, 2.5, 4.26], [1.99, 10.69, 10.47], [7.94, 6.32, 2.11], [2.48, 11.08, 7.96], [1.27, 5.21, 6.05], [6.33, 1.82, 1.99], [0.16, 0.19, 3.89], [9.77, 4.07, 2.18], [9.24, 9.91, 11.09], [7.35, 11.31, 3.44], [6.47, 8.04, 0.29], [5.09, 10.29, 10.62], [0.34, 5.04, 0.71], [6.33, 4.37, 2.97], [9.79, 5.11, 7.7], [0.42, 1.04, 6.4], [1.47, 2.91, 4.18], [7.85, 1.18, 11.41], [9.56, 0.43, 4.97], [2.63, 5.83, 10.69], [7.99, 8.92, 4.87], [0.18, 8.67, 10.46], [7.26, 10.36, 7.52], [6.27, 1.09, 6.28], [7.08, 1.15, 9.06], [2.51, 3.55, 8.8], [8.76, 8.94, 2.43], [8.31, 6.32, 10.04], [11.34, 10.13, 1.37], [3.89, 4.86, 4.13], [1.53, 5.5, 3.62], [2.89, 0.52, 3.67]], "Te": [[5.81, 0.31, 7.91], [0.74, 6.82, 5.06], [2.57, 6.76, 8.55], [2.92, 11.43, 6.09], [6.85, 9.7, 10.87], [5.96, 2.68, 3.72], [5.42, 5.71, 4.93], [3.02, 7.22, 2.22], [9.48, 4.49, 0.28], [1.38, 4.44, 10.67], [7.13, 9.41, 3.19], [2.6, 1.24, 10.71], [4.02, 3.68, 7.74], [6.71, 2.51, 10.58], [10.28, 6.92, 8.18], [11.04, 10.81, 5.57], [6.34, 6.28, 1.2], [2.39, 1.93, 2.61], [6.68, 5.97, 9.28], [1.07, 9.72, 2.79], [7.04, 8.53, 7.04], [8.29, 4.26, 6.66], [1.17, 9.84, 8.93], [11.4, 2.68, 7.18], [10.52, 1.68, 3.33], [10.47, 1.01, 10.09], [10.41, 8.73, 0.35]], "Zn": [[3.58, 8.27, 5.81], [3.45, 9.41, 11.09], [11.44, 5.19, 2.57], [8.31, 4.69, 3.34], [7.76, 0.68, 5.26], [9.53, 7.95, 3.99]]}}, "density": {"method": "The volume that VASP's r²SCAN+rVV10 gave after the learned potential's quench.", "known_error": "It was 4% from the measured density (root mean square) in 45 oxide glasses and dense films.", "g_per_cm3": 5.48}, "thermal_conductivity": {"method": "Calculated by the harmonic theory of Allen and Feldman, in r²SCAN+rVV10 without spin, by our plane-wave PAW DFT code. That relaxed the cell's atoms again at its volume, to 0.003 eV/Å, and found its force constants by perturbation theory, at 500 eV and Γ. They were interpolated to 4×4×4 wavevectors, with the long-ranged forces of the Born charges. A mode's diffusivity sums its couplings to the others by the heat flux, and we gave that sum's delta function a Gaussian's standard deviation of 0.9 meV, which is four spacings of the lower half of the modes. The modes have Bose–Einstein statistics, and the structure is frozen at every temperature. Anharmonicity, the long free paths of sound waves, any electrons' heat and a film's interfaces are left out.", "known_error": "It usually reads low, and it failed its check on films. For about 55 bulk oxide glasses at room temperature, it gave a median 0.8 of the measured value, and 0.65 to 1.1 for eight in ten. About a quarter of those were measured as diffusivities, which we multiplied by our own heat capacities. For 19 oxide and nitride films the median was 0.8 too, but that range was 0.5 to 1.6, and it predicted the changes between one laboratory's films no better than assuming none. In–Zn and In–Ga–Zn oxides read 0.45 to 0.75, and no oxide of Hf or Zr could be checked. Other temperatures are nearly unchecked, and the cold values can be much lower still, as Si₃N₄'s was at 100 K.", "at_300_k_w_per_m_k": 0.515, "along_x_y_and_z_at_300_k_w_per_m_k": [0.462, 0.536, 0.547], "by_temperature_w_per_m_k": {"100 K": 0.3, "150 K": 0.383, "200 K": 0.441, "250 K": 0.484, "300 K": 0.515, "400 K": 0.555, "500 K": 0.578, "600 K": 0.593}}, "dielectric_response": {"method": "Perturbation theory in r²SCAN+rVV10 by our DFT code, on a shifted 2×2×2 mesh, with the ions' part from the harmonic modes at Γ. One soft mode can dominate that part in a cell.", "known_error": "These weren't themselves checked against measurements. In 356 oxide cells both constants were a median 2% above those of a method in VASP, whose static constant erred by about 25% against measured oxides. That one was 1.6 to 1.8 times too high for five of nine films with much La or Zr, and only 0.4 to 0.6 of the four highest measured constants, those of Nb₂O₅, SrTa₂O₆, LaLuO₃ and a bismuth borate.", "electronic_dielectric_constant": 4.43, "static_dielectric_constant": 19.4, "mean_born_charges_e": {"Ge": 4.08, "O": -2.13, "Te": 4.24, "Zn": 2.33}}, "run_times": ["r²SCAN+rVV10 relaxation, perturbation theory with a field and Allen–Feldman sums in our DFT code (99 atoms): 875 s on 16 vCPUs (AMD EPYC)."]}